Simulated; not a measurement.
{"property": "capture of carriers at a defect's level", "host": "polar orthorhombic HfO₂", "formula": "HfO2", "space_group": "Pca2_1", "defect": "Lu on a site of Hf", "symbol": "Lu_Hf", "level": "(0/-1)", "series": ["Capture at the levels of Lu_Hf in polar orthorhombic HfO₂", "Capture at the (0/-1) level of Lu_Hf in polar orthorhombic HfO₂, alone and with a neighbouring defect", "Capture at the (0/-1) level of defects on a site of Hf in polar orthorhombic HfO₂", "Capture at the (0/-1) level of Lu on a cation's site, in several hosts"], "method": "Every value is calculated by DFT, and not measured, in our plane-wave PAW DFT code. Each is under its method's name: the screened hybrid HSE06; DD-r²SCAN, which is r²SCAN with a share of 1/ε∞ = 0.212 of unscreened exact exchange; the middle-range hybrid HISS; or plain r²SCAN, whose gap is too narrow. The cell has 144 sites, on r²SCAN's lattice, with one mean-value k-point and smooth cutoffs centred on 510 eV (HSE06 and HISS) and 540 eV (DD-r²SCAN and r²SCAN). Each charge's start came from a search of many sites, shapes and spins in r²SCAN and HSE06, on an earlier build. HSE06 relaxed those starts. To find two states that a downhill path joins, one charge's structure is then given the other charge and relaxed. Each method relaxed both states at those spins, and followed each along the line through the minima, with closed shells kept unpolarised. Lower electronic states were searched for at both minima's structures, and not at the other points. The points take a looser SCF tolerance than the default, which moved a test's energy by under 0.2 meV. Where the carrier leaves its orbital on the defect, the difference of the two curves is extended as a straight line. Levels have Kumagai and Oba's correction (Phys. Rev. B 89, 195205), and count from that method's own band edges. The ions beyond the cell are added, as a second vibration that a point charge displaces, to the relaxation energies, Huang–Rhys factors, light, barriers and cross-sections. Cross-sections follow Alkauskas, Yan and Van de Walle (Phys. Rev. B 90, 075202), on each method's anharmonic curves. All take HSE06's electron–phonon coupling with the bands within 26 meV of the edge, uncorrected for the cell's charge, and a point charge's Sommerfeld factor at HSE06's harmonic mean mass. That analysis is by our own code. There is no spin–orbit coupling, dispersion term, vibrational entropy or narrowing of the gap by vibrations.", "lab_check": {"result": "This kind missed most of the marks that were set before it was compared with measurements. Only its levels passed. The figures are HSE06's, mostly for Si, Ge and GaN, and no gate oxide or silicon nitride was checked.", "levels": "Passed in HSE06 and DD-r²SCAN, and missed in the other two. 55 of 57 were found, and missed by 0.13 eV on average (10% of the gap), and by up to 0.67. DD-r²SCAN's missed by 0.13, HISS's by 0.18 and r²SCAN's by 0.28. Differences within a host missed by 0.14 eV, which is 90% of their mean size, though those over 0.2 eV had the right sign in 93% of pairs. The only three in oxides (Ga₂O₃ and ZnO) were all about 0.4 eV too shallow (34 to 71% of their depth). HSE06's gaps of GaN and AlN are 8% too narrow, and the other hybrids' 5 to 16% too wide. Oxides' gaps may be further off.", "relaxation_energies": "Missed. 20 were too large by 0.17 eV on average (53% of the measured mean), as an offset and not a factor, and the other hybrids' were larger still. In GaN about 0.07 eV of that comes from how the measured ones are defined. Changes within a host were good to 28%, and those over 0.1 eV had the right sign in 96% of pairs. Ten phonon energies were 37% too low, largely as they leave out the ions beyond the cell.", "light": "Missed. All 16 energies were too low, by 0.45 eV on average (17%; DD-r²SCAN's missed by 12% and HISS's by 11%) and by up to 1.3 in ZnO, though changes over 0.2 eV within a host all had the right sign. Ten widths in GaN were within 11% on average, but their order was unreliable.", "cross_sections": "Missed badly. 30 of 44 got a value. The 16 that release under three times their relaxation energy were off by a median factor of 10, and by up to 10⁵. The other 14 were off by a median factor of about 6,000, and by up to 10¹⁰ or more, nearly all too low, as were all 7 at attractive centres.", "barriers": "Missed. The cross-sections' own had a value for only 11, which missed by 0.02 eV on average, or as much as their size. Of the 16 classical barriers on the curves, 8 were under 0.1 eV, and the rest were 0.12 to 2.3 eV. So a high barrier or a small cross-section here doesn't show that the real capture is slow."}, "known_error": "A random sample, of 69 levels of 25 defects, was repeated in HSE06 in a cell about twice as large, at one k-point. In gaps over 2 eV the levels moved by 0.3% of the gap on average, the relaxation energies by 1.5% of their mean and the barriers by 5% of theirs. In narrower gaps those were 1.3%, 7% and 27%, the last mostly in a few cases. Cross-sections typically moved under twofold, but at worst by over 10⁵ (in Ge). By the later, fuller set of those repeats, about one in nine distances between the minima, and one in seven Huang–Rhys factors, moved by 10% or more. Searching 26 crossings in all coordinates changed their barriers by about 20% of their mean, and lowered 5 by over 0.1 eV. In a small cell, VASP's HSE06 repeated 172 sums of the two relaxation energies to 0.3% of their mean in the wider gaps, and to 0.5% in the narrower. In one more it ended in another electronic state, and was 55% higher. A barrier that rests on an extended curve is rough. Searching 61 defects again, with three times the random moves, found a lower state at 7 of their 183 stable charges (4%).", "definitions": "Q is the mass-weighted distance along the straight line from the higher charge's minimum (x = 0) to the lower's (x = 1). A charge's relaxation energy is its energy at the other's structure above its own minimum. Its phonon energy is from the cell's curvature along Q about that minimum, and its Huang–Rhys factor counts the phonons in its relaxation. A barrier on the curves is the least classical energy at which the two states meet, with the carrier at its band's edge. Tunnelling or a crossing off the line can make a real activation energy far lower, and a repulsive centre's field adds to it. Marcus's is (released − λ)²/4λ, for the mean relaxation energy λ, where the two are within twofold. A capture is inverted if it releases more than the final charge's relaxation energy. Light's energies are vertical ones, between the level and that band's edge. They're given where they lie in the gap and both charges keep the carrier on the defect, and don't show that it glows. A width is at half height, for a Gaussian. It takes one vibration along the line for all those in the cell, and so is narrower than they would give wherever soft and stiff ones both take part. A cross-section is for direct capture by many phonons alone, into one final structure, and is the coefficient over √(3kT/m), with the density-of-states mass. It leaves out capture through excited or hydrogen-like states, other vibrations, Auger capture and light, so a real one can be far larger. The carrier is taken to be in its band, though many oxides trap holes by themselves. A host's atom between the sites, with an empty site beside it, has sometimes just swung aside by about 1 Å, with its bonds whole. A small v is a vacancy.", "notes_with_values_in_HSE06_unless_they_name_another_method": ["Some of these results are doubtful; see the notes after them."], "band_gap_eV": {"HSE06": 6.09, "DD-r²SCAN": 6.88, "HISS": 6.97, "r²SCAN": 4.94}, "level_above_valence_band_eV": {"HSE06": 0.58, "DD-r²SCAN": 0.98, "HISS": 1.02, "r²SCAN": 0.04}, "distance_between_the_minima_u½Å": {"HSE06": 3.24, "DD-r²SCAN": 3.38, "HISS": 3.51, "r²SCAN": 2.31}, "longest_move_of_an_atom_Å": {"HSE06": 0.19, "DD-r²SCAN": 0.15, "HISS": 0.16, "r²SCAN": 0.11}, "part_of_each_relaxation_energy_from_ions_beyond_the_cell_eV": 0.29, "states": [{"charge": 0, "net_spin_μB": 1, "relaxation_is_a_rough_one_from_an_extended_curve_in": "HSE06, DD-r²SCAN and r²SCAN", "relaxation_energy_eV": {"HSE06": 0.95, "DD-r²SCAN": 1.08, "HISS": 1.2, "r²SCAN": 0.64}, "phonon_energy_meV": {"HSE06": 25, "DD-r²SCAN": 26, "HISS": 26, "r²SCAN": 19}, "Huang_Rhys_factor": {"HSE06": 30.0, "DD-r²SCAN": 34.0, "HISS": 38.0, "r²SCAN": 22.0}}, {"charge": -1, "net_spin_μB": 0, "relaxation_energy_eV": {"HSE06": 1.37, "DD-r²SCAN": 1.34, "HISS": 1.42, "r²SCAN": 0.79}, "phonon_energy_meV": {"HSE06": 29, "DD-r²SCAN": 28, "HISS": 28, "r²SCAN": 28}, "Huang_Rhys_factor": {"HSE06": 41.0, "DD-r²SCAN": 41.0, "HISS": 43.0, "r²SCAN": 21.0}}], "electron_capture": {"reaction": "Lu_Hf(0) + e⁻ → Lu_Hf(-1)", "centre": "neutral", "energy_released_eV": {"HSE06": 5.51, "DD-r²SCAN": 5.9, "HISS": 5.94, "r²SCAN": 4.9}, "barrier_on_the_curves_eV": {"DD-r²SCAN": "over 2.5", "HISS": "over 2.5", "r²SCAN": "over 2.5"}, "Marcus's_barrier_eV": {"HSE06": "over 2.5", "DD-r²SCAN": "over 2.5", "HISS": "over 2.5", "r²SCAN": "over 2.5"}, "emitted_light_eV": {"HSE06": 4.14, "DD-r²SCAN": 4.56, "HISS": 4.52, "r²SCAN": 4.11}, "its_width_at_0_K_eV": {"HSE06": 0.58, "DD-r²SCAN": 0.55, "HISS": 0.55, "r²SCAN": 0.5}, "doubts_on_the_cross_section": "In HSE06 the capture releases over three times its relaxation energy, where one vibration gives far too little, and other routes usually take over.", "direct_multiphonon_cross_section_at_300_K_cm²": {"HSE06": "under 1e-24", "DD-r²SCAN": "under 1e-24", "HISS": "under 1e-24", "r²SCAN": "under 1e-24"}, "in_HSE06": {"coupling_eV_per_u½Å": 0.0052, "coupling_taken_at": "Lu_Hf(0)", "Sommerfeld_factor_at_300_K": 1.0}}, "hole_capture": {"reaction": "Lu_Hf(-1) + h⁺ → Lu_Hf(0)", "centre": "attractive", "energy_released_eV": {"HSE06": 0.58, "DD-r²SCAN": 0.98, "HISS": 1.02, "r²SCAN": 0.04}, "barrier_rests_on_an_extended_curve_in": "HSE06, DD-r²SCAN, HISS and r²SCAN", "barrier_on_the_curves_eV": {"HSE06": 0.05, "DD-r²SCAN": 0.0, "HISS": 0.01}, "Marcus's_barrier_eV": {"HSE06": 0.07, "DD-r²SCAN": 0.01, "HISS": 0.02, "r²SCAN": 0.16}, "absorbed_light_that_frees_the_carrier_eV": {"HSE06": 1.95, "DD-r²SCAN": 2.31, "HISS": 2.44, "r²SCAN": 0.83}, "doubts_on_the_cross_section": "A value over 1.2e-14 cm² passes what s-wave scattering allows at 300 K, so it only shows that the capture is very fast.", "direct_multiphonon_cross_section_at_300_K_cm²": {"HSE06": 1e-13, "DD-r²SCAN": 4.5e-13, "HISS": 2.8e-13, "r²SCAN": 8.7e-16}, "its_range_among_the_hybrids_in_decades": 0.7, "in_HSE06": {"coupling_eV_per_u½Å": 0.033, "coupling_taken_at": "Lu_Hf(0)", "Sommerfeld_factor_at_300_K": 10.0, "coefficient_at_300_K_cm³_per_s": 6.3e-07, "cross_section_cm²": {"150 K": 1.5e-13, "450 K": 8.1e-14}, "its_activation_energy_near_300_K_eV": -0.01}}, "agreement_between_methods": {"the_level_lies": {"in the gap's lower half": "HSE06, DD-r²SCAN, HISS and r²SCAN"}, "the_lower_barrier_on_the_curves_is": {"the hole's": "HSE06, DD-r²SCAN, HISS and r²SCAN"}, "the_electron's_capture_is": {"inverted": "HSE06, DD-r²SCAN, HISS and r²SCAN"}, "the_hole's_capture_is": {"not inverted": "HSE06, DD-r²SCAN, HISS and r²SCAN"}, "range_of_λ_among_the_hybrids_as_percent_of_its_mean": 12}, "atoms_in_HSE06": {"orbital_that_takes_the_carrier": "By Löwdin's projections at x = 0.5 and one k-point, which can make like atoms differ, it has 41% on O8 (mostly p) and 33% on O7 (mostly p), and 11% on the half of the atoms that is furthest from the defect.", "bonds_and_near_distances_that_change_most_Å_from_0_to_-1": ["O7–O8 2.35 → 2.69", "O7–Lu1 2.418 → 2.236", "Hf4–O8 2.248 → 2.127", "O8–Hf3 2.121 → 2.031", "O10–Hf2 2.156 → 2.244", "Hf3–O11 2.155 → 2.231", "O9–Hf1 2.191 → 2.261"], "columns": "atom | place at x = 0, in Å from the defect's middle | move to x = 1, in Å | moments at x = 0 and 1, in μB | Bader charges likewise", "nearest_atoms": ["Lu1 | 0.00 0.00 0.00 | 0.00 0.02 -0.01 | 0.01 0.00 | 2.25 2.25", "O1 | 0.83 1.80 -0.77 | 0.06 0.00 -0.02 | 0.01 0.00 | -1.39 -1.39", "O2 | 1.42 -1.02 1.27 | 0.01 0.00 0.01 | 0.01 0.00 | -1.39 -1.40", "O3 | -0.60 1.04 1.88 | 0.02 -0.02 0.03 | 0.00 0.00 | -1.39 -1.39", "O4 | -1.15 -1.38 -1.34 | 0.01 -0.04 0.01 | 0.00 0.00 | -1.41 -1.41", "O5 | -1.29 -1.39 1.28 | 0.01 -0.01 0.00 | 0.00 0.00 | -1.40 -1.40", "O6 | 1.60 -1.03 -1.32 | 0.01 0.00 0.00 | 0.00 0.00 | -1.40 -1.40", "O7 | -2.02 1.07 -0.80 | 0.19 -0.02 0.00 | 0.38 0.00 | -1.15 -1.38", "Hf1 | -2.35 -0.03 -2.61 | 0.04 0.04 0.06 | 0.00 0.00 | 2.78 2.78", "Hf2 | -2.62 2.81 0.03 | -0.02 -0.12 -0.06 | -0.01 0.00 | 2.77 2.77", "O8 | -4.30 1.64 -0.75 | -0.13 0.08 0.01 | 0.51 0.00 | -1.06 -1.38", "Hf3 | -5.29 -0.08 -0.01 | 0.02 0.10 -0.02 | 0.00 0.00 | 2.78 2.78", "O9 | -3.89 -0.99 -3.83 | 0.00 0.01 0.01 | 0.00 0.00 | -1.40 -1.40", "O10 | -3.88 4.08 1.24 | 0.00 -0.01 0.00 | 0.00 0.00 | -1.40 -1.40", "Hf4 | -4.93 2.72 -2.62 | 0.00 -0.02 0.06 | 0.01 0.00 | 2.78 2.77", "O11 | -6.50 -1.37 1.24 | -0.01 0.01 0.00 | 0.00 0.00 | -1.40 -1.40", "O12 | -6.94 1.02 -0.75 | -0.08 -0.02 0.01 | 0.03 0.00 | -1.37 -1.39"]}, "curves_in_HSE06": {"columns": "x | Q in u½Å | the cell's energy in eV above its own minimum, of Lu_Hf(0) | of Lu_Hf(-1). Brackets mark a point that the curve leaves out, as one charge's electrons are changing their state there or before it, and a dash one that wasn't obtained.", "points": ["-1.63 | -5.27 | 2.631 | 7.919", "-1.23 | -3.99 | 1.423 | 5.627", "-0.83 | -2.71 | 0.619 | 3.732", "-0.43 | -1.41 | 0.158 | 2.241", "0.00 | 0.00 | 0.000 | 1.075", "0.25 | 0.81 | 0.048 | 0.601", "0.50 | 1.62 | 0.182 | 0.266", "0.75 | 2.43 | 0.377 | 0.066", "1.00 | 3.24 | (0.525) | 0.000", "1.36 | 4.42 | (0.665) | 0.140", "1.75 | 5.68 | (1.100) | 0.602", "2.14 | 6.96 | – | 1.405", "2.55 | 8.28 | – | 2.608"]}, "host_crystal": {"primitive_cell_Å": ["0.0000 5.0301 0.0000", "0.0000 0.0000 5.0588", "5.2461 0.0000 0.0000"], "supercell_matrix": [[-2, 1, -1], [1, -2, -1], [-1, -2, 1]], "nearest_image_Å": 12.4, "means_over_directions_in_r²SCAN": {"optical_permittivity": 4.71, "static_permittivity": 21.6, "mean_longitudinal_optical_phonon_meV": 81}, "masses_of_one_band_and_valley_in_HSE06": {"electron": {"density_of_states": 1.9, "harmonic_mean": 1.8}, "hole": {"density_of_states": 3.5, "harmonic_mean": 1.9}}}, "notes_on_the_results": {"notes_with_values_in_HSE06_unless_they_name_another_method": ["The search for starts, in HSE06 or r²SCAN, met a state well under its own lowest Lu_Hf(0), at this charge or another, in which the host had rearranged further or another defect had formed. That state wasn't taken as a start.", "In HISS the carrier changes its orbital on the defect between the minima. The curves keep to one orbital, so barriers beyond that change are less sure.", "With no defect, this host traps two holes in HSE06 as an O–O bond, and this level is little deeper than that, if at all. "]}, "run_times": ["HSE06 relaxation and search for lower electronic states in our DFT code, 3 runs (144 atoms): 28 to 43 s each on one H100.", "HSE06 in our DFT code: both charges' relaxations, the points of both curves, and the searches for lower electronic states (144 atoms): 239 s on one H100.", "HSE06 relaxation of the perfect supercell, and band edges in the primitive cell, in our DFT code (144 atoms): 20 s on one H200.", "HSE06 electron–phonon couplings with the band edges in our DFT code (144 atoms): 128 s on one H100.", "DD-r²SCAN in our DFT code: both charges' relaxations, the points of both curves, and the searches for lower electronic states (144 atoms): 319 s on one H100.", "DD-r²SCAN relaxation of the perfect supercell, and band edges in the primitive cell, in our DFT code (144 atoms): 23 s on one H200.", "HISS in our DFT code: both charges' relaxations, the points of both curves, and the searches for lower electronic states (144 atoms): 396 s on one H100.", "HISS relaxation of the perfect supercell, and band edges in the primitive cell, in our DFT code (144 atoms): 46 s on one H200.", "r²SCAN in our DFT code: both charges' relaxations, the points of both curves, and the searches for lower electronic states (144 atoms): 1,276 s on 32 vCPUs (AMD EPYC 9755).", "r²SCAN relaxation of the perfect supercell, and band edges in the primitive cell, in our DFT code (144 atoms): 34 s on 32 vCPUs (AMD EPYC)."]}